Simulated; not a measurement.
{"formula": "C2H6Br3InSe", "space_group": "Pnma", "property": "Bader charges", "method": {"name": "r²SCAN+rVV10, with Bader's analysis of the density", "program": "our DFT code", "known_error": "In our tests on over 100 crystals, our DFT code's and VASP's mean charges of an element differed by 0.01 e in the median, and by about 0.3 e at most, in perchlorates, where our DFT code's match a calculation with all the electrons."}, "notes": ["A Bader charge is not an oxidation state: in a salt it's usually smaller, and in an alloy it also counts how the atoms share the space.", "Our own script averages the atoms' charges, and gives any maximum of the density on a bond between two like atoms of a non-metal or metalloid to those atoms.", "The remaining notes are on the crystal's structure and ground state.", "In a crystal of molecules, the gap in r²SCAN+rVV10 was typically 35 to 45% narrower than by G₀W₀ in our tests."], "values": {"mean_charges_e": {"In": 1.37, "C": -0.24, "H": 0.09, "Se": 0.24, "Br": -0.55}, "mean_basin_volumes_Å3": {"In": 18.9, "C": 11.2, "H": 6.2, "Se": 25.7, "Br": 39.1}}, "structure": {"cell": {"a": 13.412, "b": 10.157, "c": 6.726}, "sites": [["In", "4c", 0.2359, 0.25, 0.1676], ["C", "8d", 0.0673, 0.1078, 0.8266], ["H", "8d", 0.0211, 0.1263, 0.9565], ["H", "8d", 0.0237, 0.1081, 0.6902], ["H", "8d", 0.1089, 0.0166, 0.8409], ["Se", "4c", 0.1641, 0.25, 0.7993], ["Br", "4c", 0.4234, 0.25, 0.1637], ["Br", "8d", 0.1708, 0.0433, 0.3297]], "relaxed_in": "r²SCAN+rVV10", "starting_structure": "a measured one from the Crystallography Open Database"}, "ground_state": {"method": "r²SCAN+rVV10", "program": "our DFT code", "energy_above_hull_meV_per_atom": 43, "magnetic_order": "none"}, "notes_on_the_results": {"notes": ["The basins leave out 3% of the cell, where the density is under 0.001 electrons per bohr³."]}, "run_times": {"this_property": ["Our DFT code, r²SCAN+rVV10 single point with Bader charges (52 atoms, 54 k-points): 55 s on 16 vCPUs (Intel Xeon)."]}}